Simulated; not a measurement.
{"formula": "TlTi5Se8", "space_group": "C2/m", "property": "band gap", "method": {"name": "HSE06, without phonons or spin–orbit coupling", "program": "dft", "known_error": "In our tests on 44 magnetic insulators of 3d metals, HSE06 missed the measured gap, mostly an edge of absorption, by 0.7 eV on average, and was usually too wide."}, "notes": ["The least direct gap is taken within one spin.", "Spin–orbit coupling, which is left out, may narrow or close this gap.", "In our tests on 202 insulators with thallium, it took 0.15 eV off the gap in the median, and up to 1.0.", "HSE06's band edges were sought on its k-mesh, at points where the ground state's bands lie at or near their edges, and where its own levels pointed to a narrower gap. So a place that symmetry doesn't fix is usually taken from those bands, and is only rough.", "HSE06 can hold up moments and open a false gap in a compound that is really a metal, as many with one d electron or a mixed valence are.", "HSE06 with spin–orbit coupling isn't set up here for magnets.", "Coordinates of k are in the reciprocal axes of the conventional cell.", "The remaining notes are on the crystal's structure and ground state.", "Without a U, r²SCAN can turn an insulating sulfide or selenide with moments into a metal, as r²SCAN did GaV₄S₈ in our tests, though most such metals had no gap in HSE06 either.", "r²SCAN can give a metal moments that are too large, or that the real one lacks, and can choose the wrong order."], "caution": "Some of these results are doubtful; see the notes after them.", "structure": {"cell": {"a": 18.874, "b": 3.624, "c": 9.179, "beta": 103.95}, "sites": [["Tl", "2a", 0, 0, 0], ["Ti", "2d", 0, 0.5, 0.5], ["Ti", "4i", 0.1505, 0, 0.4894], ["Ti", "4i", 0.2094, 0, 0.8519], ["Se", "4i", 0.0733, 0, 0.674], ["Se", "4i", 0.261, 0, 0.3425], ["Se", "4i", 0.3391, 0, 1.0021], ["Se", "4i", 0.4143, 0, 0.6831]], "relaxed_in": "r²SCAN", "starting_structure": "a measured one from the Crystallography Open Database"}, "values": {"band_gap_eV": 0.51, "gap_type": "indirect", "valence_top_at": "near k = (0.83, 0.1, 0.11)", "conduction_bottom_at": "Γ", "least_direct_gap_eV": 0.61, "least_direct_gap_at": "near k = (0.67, 0.07, 0)", "band_gap_with_spin_orbit_eV": null, "sizes_of_the_largest_moments_within_atomic_spheres_μB": {"Ti": 0.83}}, "ground_state": {"method": "r²SCAN", "program": "dft", "energy_above_hull_meV_per_atom": 0, "band_gap_eV": 0.0, "band_gap_with_spin_orbit_eV": 0.0, "magnetic_order": "ferromagnetic", "kind_of_order_is_decided_in_this_method": false}, "notes_on_the_results": {"notes": ["Both edges belong to the majority spin.", "HSE06's state is the lower of two that were found with the d or f orbitals filled differently, by 19 meV per atom.", "HSE06's run for the gap ends with other moments than the ground state's: the net moment per formula unit goes from 3.93 to 5.00 μB.", "The structure was relaxed as a metal's, since r²SCAN leaves it no gap.", "The remaining notes are on the crystal's structure and ground state.", "One compound that might be among its lowest competing phases, TlTi₁₂Se₁₆ (structure by analogy, space group P-1, with 29 atoms in its primitive cell), went uncalculated, so the energy above the hull may be too low.", "The magnetic order is undecided, since the lowest states are too close to rank with confidence."]}, "run_times": {"this_property": ["HSE06 single point with band energies (14 atoms, 60 k-points, bands at 11 k-points, spin-polarised): 49 min on 16 vCPUs (AMD EPYC).", "HSE06 single point with band energies, 4 runs (14 atoms, 60 k-points, spin-polarised): from 20 min (bands at 7 k-points) to 26 min (bands at 15 k-points) on 32 vCPUs (AMD EPYC), summing to 92 min.", "PBEsol+U single point, 2 runs (14 atoms, 10 k-points, spin-polarised): 15 s each on 4 vCPUs (AMD EPYC).", "PBEsol+U search for the lowest filling of the orbitals (14 atoms, 10 k-points, spin-polarised, light settings): 4.4 min on 4 vCPUs (AMD EPYC).", "Together these used 62 vCPU-hours."]}}